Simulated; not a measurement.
{"formula": "SrY3V4O16", "space_group": "P-4m2", "property": "electric field gradients and quadrupole couplings", "method": {"name": "r²SCAN", "program": "dft", "known_error": "In our tests on 74 crystals, none a known magnet or with a U, 83 quadrupole couplings lay typically 10% from the measured ones, but small ones can be far off, and in four salts with nearly degenerate d orbitals Fe's Mössbauer splittings were mostly 1.6 to 3 times too large."}, "notes": ["The gradients are for atoms at rest. Vzz is the tensor's principal value of largest size. A coupling is the size of eQVzz/h, for the isotope's tabulated quadrupole moment Q (Stone, IAEA, INDC(NDS)-0833, 2021). A site's number counts its element's sites in the structure's order.", "The gradients are those of the magnetic state, whose order, uneven filling of the orbitals or slight distortion can give a site a gradient or an asymmetry that the structure's symmetry forbids. Where it makes a site's atoms differ, the largest is given. An NQR line leaves out the hyperfine field of that order, which would split it.", "The remaining notes are on the crystal's structure and ground state.", "Without a U, r²SCAN can turn an insulating oxide or halide with moments into a metal.", "r²SCAN can give a metal moments that are too large, or that the real one lacks, and can choose the wrong order."], "caution": "Some of these results are doubtful; see the notes after them.", "values": {"sites": {"Sr": {"Vzz_1e21_V_per_m2": 3.37, "asymmetry": 0.0, "isotope": "87Sr", "quadrupole_coupling_size_MHz": 24.8, "highest_NQR_line_MHz": 4.14}, "Y1": {"Vzz_1e21_V_per_m2": 5.09, "asymmetry": 0.0}, "Y2": {"Vzz_1e21_V_per_m2": 2.39, "asymmetry": 0.43}, "V1": {"Vzz_1e21_V_per_m2": -3.73, "asymmetry": 0.0, "Vzz_axis": "along c", "isotope": "51V", "quadrupole_coupling_size_MHz": 4.7, "highest_NQR_line_MHz": 1.01}, "V2": {"Vzz_1e21_V_per_m2": -0.46, "asymmetry": 0.0, "Vzz_axis": "along c", "isotope": "51V", "quadrupole_coupling_size_MHz": 0.579, "highest_NQR_line_MHz": 0.124}, "V3": {"Vzz_1e21_V_per_m2": -5.1, "asymmetry": 0.35, "Vzz_axis": "along c", "isotope": "51V", "quadrupole_coupling_size_MHz": 6.41, "highest_NQR_line_MHz": 1.36}, "O1": {"Vzz_1e21_V_per_m2": -1.56, "asymmetry": 0.21, "isotope": "17O", "quadrupole_coupling_size_MHz": 0.964, "highest_NQR_line_MHz": 0.287}, "O2": {"Vzz_1e21_V_per_m2": -0.79, "asymmetry": 0.96, "isotope": "17O", "quadrupole_coupling_size_MHz": 0.486, "highest_NQR_line_MHz": 0.13}, "O3": {"Vzz_1e21_V_per_m2": 1.22, "asymmetry": 0.63, "isotope": "17O", "quadrupole_coupling_size_MHz": 0.756, "highest_NQR_line_MHz": 0.213}, "O4": {"Vzz_1e21_V_per_m2": 1.67, "asymmetry": 0.37, "isotope": "17O", "quadrupole_coupling_size_MHz": 1.04, "highest_NQR_line_MHz": 0.303}}}, "structure": {"cell": {"a": 7.226, "c": 6.35}, "sites": [["Sr", "1a", 0, 0, 0], ["Y", "1c", 0.5, 0.5, 0.5], ["Y", "2g", 0, 0.5, 0.2437], ["V", "1b", 0.5, 0.5, 0], ["V", "1d", 0, 0, 0.5], ["V", "2g", 0, 0.5, 0.7422], ["O", "4j", 0.1908, 0, 0.6586], ["O", "4j", 0.3252, 0, 0.0819], ["O", "4k", 0.1851, 0.5, 0.5703], ["O", "4k", 0.3174, 0.5, 0.1717]], "relaxed_in": "r²SCAN", "starting_structure": "a guess, made by putting other elements into another crystal's structure, and relaxing or resizing it with learned potentials"}, "ground_state": {"method": "r²SCAN", "program": "dft", "energy_above_hull_meV_per_atom": 81, "magnetic_order": "ferromagnetic", "kind_of_order_is_decided_in_this_method": false}, "notes_on_the_results": {"notes": ["By Löwdin's projections, V1's d orbitals hold 3.26 electrons, and dxy + dx²−y² − (dxz + dyz)/2 − dz² is −0.01, with z along the axis of Vzz; V2's d orbitals hold 3.28 electrons, and dxy + dx²−y² − (dxz + dyz)/2 − dz² is 0.00, with z along the axis of Vzz; V3's d orbitals hold 3.27 electrons, and dxy + dx²−y² − (dxz + dyz)/2 − dz² is −0.03, with z along the axis of Vzz. These counts move charge from anions to cations, so they compare only between sites with like neighbours, and to about 0.03 electron. A positive imbalance makes Vzz more positive, but uneven p orbitals, which aren't counted, often outweigh it.", "At Sr, Y1, Y2, O1, O2, O3 and O4, a coarser mesh of k-points may change the gradient by up to a quarter, or by 0.04 × 10²¹ V/m² where it is small.", "Where the asymmetry is near 1, Vzz's sign and axis say little.", "The remaining notes are on the crystal's structure and ground state.", "The magnetic order is undecided, since the lowest states are too close to rank with confidence.", "The ground state's Fermi level lies about 0.2 eV below a gap of about 3.3 eV, with 1 hole between them for every 24 atoms. A functional without exact exchange, or a high symmetry, can spread out a carrier that the real crystal traps."]}, "run_times": {"this_property": ["r²SCAN single point with electric field gradients, 2 runs (24 atoms, spin-polarised): 52 s (250 k-points) and 91 s (588 k-points) on 16 vCPUs (AMD EPYC).", "r²SCAN single point (24 atoms, 250 k-points, spin-polarised): 58 s on 16 vCPUs (AMD EPYC).", "Together these used 54 vCPU-minutes."]}}